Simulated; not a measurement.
{"formula": "Zr5Ti7O24", "space_group": "P2", "property": "electric field gradients and quadrupole couplings", "method": {"name": "r²SCAN", "program": "dft", "known_error": "In our tests on 74 crystals, 83 quadrupole couplings of various elements lay typically 10% from the measured ones, and within 25% four times in five, though small ones can be far off."}, "notes": ["The gradients are for atoms at rest. Vzz is the tensor's principal value of largest size. A coupling is the size of eQVzz/h, for the isotope's tabulated quadrupole moment Q (Stone, IAEA, INDC(NDS)-0833, 2021). A site's number counts its element's sites in the structure's order.", "The remaining notes are on the crystal's structure and ground state.", "In a wide-gap oxide of Ti, V, Nb, Ta, Mo or W, the gap in r²SCAN is typically 0 to 15% below the measured edge of absorption, by our tests."], "values": {"sites": {"Zr1": {"Vzz_1e21_V_per_m2": -9.95, "asymmetry": 0.01, "isotope": "91Zr", "quadrupole_coupling_size_MHz": 42.3, "highest_NQR_line_MHz": 12.7}, "Zr2": {"Vzz_1e21_V_per_m2": -10.5, "asymmetry": 0.79, "isotope": "91Zr", "quadrupole_coupling_size_MHz": 44.9, "highest_NQR_line_MHz": 12.3}, "Zr3": {"Vzz_1e21_V_per_m2": -13.1, "asymmetry": 0.28, "isotope": "91Zr", "quadrupole_coupling_size_MHz": 55.7, "highest_NQR_line_MHz": 16.5}, "Zr4": {"Vzz_1e21_V_per_m2": 11.1, "asymmetry": 0.7, "isotope": "91Zr", "quadrupole_coupling_size_MHz": 47.4, "highest_NQR_line_MHz": 13.2}, "Ti1": {"Vzz_1e21_V_per_m2": -3.62, "asymmetry": 0.7, "Vzz_axis": "at 47° to its shortest bond (to O)", "isotope": "49Ti", "quadrupole_coupling_size_MHz": 21.6, "highest_NQR_line_MHz": 4.39}, "Ti2": {"Vzz_1e21_V_per_m2": 4.47, "asymmetry": 0.45, "Vzz_axis": "at 42° to its shortest bond (to O)", "isotope": "49Ti", "quadrupole_coupling_size_MHz": 26.7, "highest_NQR_line_MHz": 5.6}, "Ti3": {"Vzz_1e21_V_per_m2": -3.73, "asymmetry": 0.15, "Vzz_axis": "at 52° to its shortest bond (to O)", "isotope": "49Ti", "quadrupole_coupling_size_MHz": 22.3, "highest_NQR_line_MHz": 4.77}, "Ti4": {"Vzz_1e21_V_per_m2": 4.83, "asymmetry": 0.69, "Vzz_axis": "at 45° to its shortest bond (to O)", "isotope": "49Ti", "quadrupole_coupling_size_MHz": 28.9, "highest_NQR_line_MHz": 5.87}, "O1": {"Vzz_1e21_V_per_m2": -2.93, "asymmetry": 0.48, "isotope": "17O", "quadrupole_coupling_size_MHz": 1.82, "highest_NQR_line_MHz": 0.523}, "O2": {"Vzz_1e21_V_per_m2": 2.71, "asymmetry": 0.79, "isotope": "17O", "quadrupole_coupling_size_MHz": 1.68, "highest_NQR_line_MHz": 0.459}, "O3": {"Vzz_1e21_V_per_m2": -2.35, "asymmetry": 0.54, "isotope": "17O", "quadrupole_coupling_size_MHz": 1.46, "highest_NQR_line_MHz": 0.415}, "O4": {"Vzz_1e21_V_per_m2": 1.77, "asymmetry": 0.4, "isotope": "17O", "quadrupole_coupling_size_MHz": 1.1, "highest_NQR_line_MHz": 0.32}, "O5": {"Vzz_1e21_V_per_m2": -2.53, "asymmetry": 0.54, "isotope": "17O", "quadrupole_coupling_size_MHz": 1.57, "highest_NQR_line_MHz": 0.447}, "O6": {"Vzz_1e21_V_per_m2": -2.76, "asymmetry": 0.35, "isotope": "17O", "quadrupole_coupling_size_MHz": 1.71, "highest_NQR_line_MHz": 0.501}, "O7": {"Vzz_1e21_V_per_m2": 1.4, "asymmetry": 0.35, "isotope": "17O", "quadrupole_coupling_size_MHz": 0.868, "highest_NQR_line_MHz": 0.254}, "O8": {"Vzz_1e21_V_per_m2": -1.75, "asymmetry": 0.78, "isotope": "17O", "quadrupole_coupling_size_MHz": 1.08, "highest_NQR_line_MHz": 0.297}, "O9": {"Vzz_1e21_V_per_m2": 2.07, "asymmetry": 0.71, "isotope": "17O", "quadrupole_coupling_size_MHz": 1.28, "highest_NQR_line_MHz": 0.355}, "O10": {"Vzz_1e21_V_per_m2": -2.47, "asymmetry": 0.52, "isotope": "17O", "quadrupole_coupling_size_MHz": 1.53, "highest_NQR_line_MHz": 0.438}, "O11": {"Vzz_1e21_V_per_m2": 1.43, "asymmetry": 0.78, "isotope": "17O", "quadrupole_coupling_size_MHz": 0.884, "highest_NQR_line_MHz": 0.243}, "O12": {"Vzz_1e21_V_per_m2": -2.4, "asymmetry": 0.39, "isotope": "17O", "quadrupole_coupling_size_MHz": 1.48, "highest_NQR_line_MHz": 0.433}}}, "structure": {"cell": {"a": 4.804, "b": 5.488, "c": 14.972, "beta": 92.28}, "sites": [["Zr", "1a", 0, 0, 0], ["Zr", "1b", 0, 0.4078, 0.5], ["Zr", "1c", 0.5, 0.4903, 0], ["Zr", "2e", 0.0207, 0.9733, 0.3349], ["Ti", "1d", 0.5, 0.8621, 0.5], ["Ti", "2e", 0.024, 0.382, 0.1716], ["Ti", "2e", 0.4742, 0.5033, 0.6698], ["Ti", "2e", 0.4783, 0.8814, 0.834], ["O", "2e", 0.1919, 0.3035, 0.9349], ["O", "2e", 0.197, 0.0775, 0.7815], ["O", "2e", 0.2201, 0.2861, 0.6152], ["O", "2e", 0.2209, 0.5853, 0.7682], ["O", "2e", 0.2464, 0.0836, 0.4479], ["O", "2e", 0.2574, 0.3019, 0.276], ["O", "2e", 0.2423, 0.7638, 0.5922], ["O", "2e", 0.2741, 0.0939, 0.1084], ["O", "2e", 0.2714, 0.588, 0.113], ["O", "2e", 0.2812, 0.7942, 0.9378], ["O", "2e", 0.2915, 0.5891, 0.4279], ["O", "2e", 0.3386, 0.8048, 0.2728]], "relaxed_in": "r²SCAN", "starting_structure": "a calculated one from the Alexandria database"}, "ground_state": {"method": "r²SCAN", "program": "dft", "energy_above_hull_meV_per_atom": 27, "magnetic_order": "none"}, "notes_on_the_results": {"notes": ["The remaining notes are on the crystal's structure and ground state.", "Another structure of this formula, one from the Materials Project in space group Pc, lies 13 meV per atom below the crystal."]}, "run_times": {"this_property": ["r²SCAN single point with electric field gradients (36 atoms, 100 k-points): 33 s on 16 vCPUs (AMD EPYC)."]}}